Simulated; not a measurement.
{"formula": "CoGaTeO6", "space_group": "C2/c", "property": "altermagnetism and spin splitting", "method": {"name": "r²SCAN+U (U = 2.3 eV on Co)", "program": "dft", "known_error": "Its classing of a given order agreed with a second analysis for all 137 antiferromagnets in our tests, and r²SCAN overstated the largest splitting by 40% in the one metal that we set against photoemission (Yang et al., arXiv:2405.12575)."}, "notes": ["These values belong to the calculated collinear order, which may well not be the real one, and another order would have others.", "In the calculated order, spins are opposed in all of the Co–Co pairs at 4.35 Å and in none at 4.97 Å. The real crystal's pattern can be another.", "The remaining notes are on the crystal's structure and ground state.", "The crystal's structure is within 0.1 Å of space group P-31c.", "In our tests on oxides, the gap in r²SCAN with a U missed measured ones by 0.5 eV on average, and was about as often too wide as too narrow.", "r²SCAN+U can choose the wrong magnetic order, or give one to a crystal that really has none.", "With a U, an order of the d orbitals can distort a crystal far more than it really does."], "caution": "The crystal's structure or ground state is in some doubt; see the notes after the results.", "values": {"is_altermagnet": true, "largest_spin_moment_within_a_sphere_μB": 3.07, "wave_type": "d", "mean_splitting_in_the_top_1_eV_of_filled_states_eV": 0.035, "mean_splitting_in_the_bottom_1_eV_of_empty_states_eV": 0.041, "largest_splitting_in_those_filled_states_eV": 0.175, "is_clearly_below_other_sorts_of_order": null, "best_other_order_less_best_altermagnet_meV_per_magnetic_atom": 9.3}, "structure": {"cell": {"a": 4.971, "b": 8.689, "c": 8.707, "beta": 90.25}, "sites": [["Co", "4a", 0, 0, 0], ["Ga", "4e", 0, 0.3334, 0.25], ["Te", "4e", 0, 0.6663, 0.25], ["O", "8f", 0.1596, 0.4971, 0.8708], ["O", "8f", 0.1657, 0.1729, 0.8703], ["O", "8f", 0.1767, 0.1696, 0.3702]], "relaxed_in": "r²SCAN+U (U = 2.3 eV on Co)", "starting_structure": "a calculated one from the Alexandria database"}, "ground_state": {"method": "r²SCAN+U", "program": "dft", "energy_above_hull_meV_per_atom": 108, "magnetic_order": "antiferromagnetic", "kind_of_order_is_decided_in_this_method": false}, "notes_on_the_results": {"notes": ["It is an altermagnet, of d-wave type. No translation or inversion takes one spin's atoms to the other's, but a twofold rotation does. So the two spins' bands are split, with a sign that changes across two surfaces through Γ. Of the orders that were searched, the best that isn't an altermagnet lies 9.3 meV per Co higher. That compares the best order of each sort on the structure and k-points of the search's rougher runs, and so leaves out what each gains by relaxing. An order that alternates from cell to cell is no altermagnet. For each of the 5 distinct ways to double the cell, the one that is most like this order was also run, with no atom moved from this order's own relaxed structure. The lowest of those, which alternates across the (001) planes, lies 12 meV per Co higher. The energy that is given for the best other order counts the lowest of the doubled cells too.", "The splittings leave out spin–orbit coupling, and are between each band and the same band of the other spin at its k-point. A mean splitting is over a mesh of 1,009 k-points that is skewed to keep off the planes where symmetry allows no splitting. The largest splitting found in the top 1 eV of the filled states is 0.17 eV, between −0.17 and 0.00 eV from the valence top, at the zone-boundary point k = (0.5, 0.5, 0). Bands are paired in order of energy, which understates a splitting where they cross. Here k is in the reciprocal axes of the conventional cell.", "Its class and wave type belong to the distorted crystal, and can be others in space group P-31c, with which the relaxation began.", "The remaining notes are on the crystal's structure and ground state.", "The crystal's relaxation began in space group P-31c with 18 atoms in the primitive cell, and didn't keep that symmetry.", "Another structure of this formula, one built by analogy with a form of GaCrTeO₆, in space group P4_2nm, lies 107 meV per atom below the crystal."]}, "run_times": {"this_property": ["r²SCAN+U single point with band energies (18 atoms, 245 k-points, bands at 504 k-points, spin-polarised): 71 s on 16 vCPUs (AMD EPYC).", "r²SCAN+U single point, 6 runs (spin-polarised): from 14 s (18 atoms, 144 k-points) to 92 s (36 atoms, 72 k-points) on 16 vCPUs (AMD EPYC), summing to 4.5 min.", "Together these used 91 vCPU-minutes."]}}